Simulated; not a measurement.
{"formula": "TiPdAl5", "space_group": "P4/mmm", "property": "plasma frequency and Fermi velocity", "method": {"name": "r²SCAN", "program": "The DFT code and BoltzTraP2 26.3.1", "known_error": "In our tests on 28 metals, its plasma frequencies missed the measured ones by 13% in the median and were mostly too high, most of all in the magnets Fe and FeSn, at 1.7 and 2.6 times the measured."}, "notes": ["BoltzTraP2 interpolated the bands from 1086 irreducible k-points. The sums over the Fermi surface are at 300 K, without spin–orbit coupling. The plasma frequency is Drude's, unscreened. All electrons are taken to have one mean free path λ, which isn't calculated. Correlations that make electrons heavier are left out."], "structure": {"cell": {"a": 4.167, "c": 6.555}, "sites": [["Ti", "1a", 0, 0, 0], ["Pd", "1b", 0, 0, 0.5], ["Al", "1c", 0.5, 0.5, 0], ["Al", "4i", 0, 0.5, 0.2824]], "relaxed_in": "r²SCAN", "starting_structure": "a calculated one from the Alexandria database"}, "values": {"plasma_frequency_eV": 4.32, "rms_fermi_velocity_1e5_m_per_s": 5.21, "resistivity_times_mean_free_path_1e-16_ohm_m2": 15.6, "lowest_plasma_frequency_eV": 2.91, "highest_plasma_frequency_eV": 4.88, "resistivity_times_mean_free_path_along_best_axis_1e-16_ohm_m2": 12.7, "resistivity_times_mean_free_path_along_worst_axis_1e-16_ohm_m2": 29.3}, "ground_state": {"method": "r²SCAN", "program": "dft", "energy_above_hull_meV_per_atom": 60, "magnetic_order": "none"}, "notes_on_the_results": {"notes": ["The plasma frequency is 4.88 eV in the ab plane and 2.91 along c, with a root mean square of 4.32. On their own k-mesh, these sums have 0.43 states per eV and atom at the Fermi level.", "The resistivity times λ is 12.7 × 10⁻¹⁶ Ω m² in the ab plane and 29.3 along c, with a harmonic mean of 15.6."]}, "run_times": {"this_property": ["r²SCAN single point with band energies, 2 runs (7 atoms, 384 k-points): 8 s (bands at 75 k-points) and 9 s (bands at 168 k-points) on 4 vCPUs (AMD EPYC).", "r²SCAN single point with band energies, 5 runs (7 atoms, 384 k-points): from 6 s (bands at 320 k-points) to 8 s (bands at 1,086 k-points) on 16 vCPUs (AMD EPYC), summing to 36 s.", "BoltzTraP2, band interpolation and Boltzmann transport, 4 runs (7 atoms, 5 bands): from 8 s (75 irreducible k-points) to 14 s (1,086 irreducible k-points) on 4 vCPUs (AMD EPYC), summing to 43 s.", "Together these used 14 vCPU-minutes."]}}